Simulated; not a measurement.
{"formula": "Sc2O3", "space_group": "Ia-3", "property": "an insulator's gap by self-consistent GW, the same whatever the starting functional", "method": {"name": "QSGW, starting from the crystal as relaxed in r²SCAN", "program": "VASP 6.6.1; our DFT code", "as_run": ["QSGW, by VASP on top of our DFT code's G₀W₀, on the structure that r²SCAN relaxed in our DFT code, without spin–orbit coupling or phonons. Starting from HSE06, the levels and orbitals are iterated in both G and the screening."], "by_quantity": ["band gap, least direct gap: QSGW"], "in_general": "Quasiparticle self-consistent GW iterates the levels and orbitals until they reproduce themselves, so it doesn't depend on the starting functional. Its screening lacks the attraction between electrons and holes and is too weak, so its gaps were 0.55 eV wider than measured ones on average over 154 crystals (Großmann and colleagues, 2025). Spin–orbit coupling and phonons, which both narrow gaps, are left out. Our DFT code calculates the first step and VASP the further cycles. Our own scripts extrapolate the first step in plane waves and k-points, add the cycles' change, corrected for their coarse mesh, and interpolate onto denser bands."}, "notes": ["QSGW, by VASP on top of our DFT code's G₀W₀, on the structure that r²SCAN relaxed in our DFT code, without spin–orbit coupling or phonons. Starting from HSE06, the levels and orbitals are iterated in both G and the screening."], "caution": "Some of these results are doubtful; see the notes after them.", "structure": {"cell": {"a": 9.836}, "sites": [["Sc", "8a", 0, 0, 0], ["Sc", "24d", 0.2859, 0, 0.25], ["O", "48e", 0.0955, 0.1415, 0.6311]], "relaxed_in": "r²SCAN", "starting_structure": "a measured one from the Crystallography Open Database"}, "values": {"band_gap_by_QSGW_in_eV": 7.9, "least_direct_gap_by_QSGW_in_eV": 7.9}, "notes_on_the_results": {"notes": ["Band gap by QSGW: 7.90 eV, direct, at Γ. Other k-points, in another valley or along a flat band, lie so near an edge in energy that whether the gap is direct is too close to tell.", "Between the two edge states HSE06 gives a gap of 5.69 eV, one step of GW from it gives 7.01 and QSGW gives 7.90."], "on_the_method": {"caveats": ["The numerical error is about ±0.15 eV, its largest part from the cycles' k-mesh."], "uncertainty_of_the_calculation": {"band gap": "0.15 eV"}}}, "run_times": {"this_calculation": ["Our DFT code, G₀W₀@HSE06 quasiparticle energies with their ground state, 2 runs (40 atoms, 1,240 bands, 100 eV screening cutoff): 13 min (2×2×2 k-mesh) and 59 min (16 k-points) on 16 vCPUs (AMD EPYC).", "Our DFT code, G₀W₀@r²SCAN quasiparticle energies with their ground state, 2 runs (40 atoms, 1 k-point): 1.7 min (1,240 bands, 100 eV screening cutoff) and 3.6 min (1,322 bands, 105 eV screening cutoff) on 4 vCPUs (AMD EPYC).", "Our DFT code, G₀W₀@r²SCAN quasiparticle energies with their ground state (40 atoms, 1 k-point, 2,450 bands, 165 eV screening cutoff): 3.5 min on 16 vCPUs (AMD EPYC).", "Our DFT code, G₀W₀@r²SCAN quasiparticle energies with their ground state (40 atoms, 1 k-point, 4,689 bands, 260 eV screening cutoff): 7.9 min on 60 vCPUs (AMD EPYC).", "Our DFT code, r²SCAN single point with band energies (40 atoms, 3×3×3 k-mesh, bands at 1 k-point): 9 s on 4 vCPUs (AMD EPYC)."]}}